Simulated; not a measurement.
{"formula": "Ba5Ta4O15", "space_group": "P-3m1", "property": "the electronic and static permittivities, Born charges and optical vibrations at Γ", "method": {"name": "the dielectric response, starting from the crystal as relaxed in HSE06+D3", "program": "our DFT code", "run_in": "HSE06+D3", "by_quantity": ["birefringence: HSE06+D3, of the electrons alone, at long wavelengths; in size", "refractive index: HSE06+D3, of the electrons alone, at long wavelengths"], "in_general": "Perturbation theory gives the electronic permittivity and, except in most magnets, the Born charges. Where it can't take the ground state's functional, another stands in. Harmonic vibrations give the ions' part. Against measurements, r²SCAN's electronic permittivity was typically 5% off (HSE06's 2%), at worst 31% high or 66% low, and the top frequency 3%. Across 120 crystals, r²SCAN's static permittivity was typically 4% off below 20, and 21% above. Our DFT code gives the electrons' response and force constants. A repeat uses VASP. Our own scripts take slopes where runs give only forces or Berry phases, impose symmetry and sum rules, find the modes, and apply Gonze and Lee's formulas.", "caveats": ["Our DFT code calculated the response to a field and the vibrations at Γ by perturbation theory in HSE06+D3, for the relaxed crystal. The force constants come from a coarser k-mesh than usual, and are corrected by the change that r²SCAN shows between the two. The field's k-mesh was a little too coarse. So the response is corrected by two thirds of the change that r²SCAN shows from that mesh to a converged one, since HSE06's electronic permittivity changed by about that share in our tests.", "Those differ slightly, which adds to the error of any difference between the runs, and can by itself fail a check."]}, "values": {"electronic_permittivity": 4.23, "static_permittivity": 32.4, "refractive_index": 2.056, "birefringence": 0.1, "lowest_optical_vibration_at_Γ_in_cm⁻¹": 71, "highest_vibration_at_Γ_without_the_longitudinal_shift_in_cm⁻¹": 896, "highest_vibration_at_Γ_with_the_longitudinal_shift_in_cm⁻¹": 899}, "structure": {"cell": {"a": 5.74, "c": 11.707}, "sites": [["Ba", "1a", 0, 0, 0], ["Ba", "2d", "1/3", "2/3", 0.2125], ["Ba", "2d", "1/3", "2/3", 0.5676], ["Ta", "2c", 0, 0, 0.3145], ["Ta", "2d", "1/3", "2/3", 0.896], ["O", "3e", 0.5, 0, 0], ["O", "6i", 0.1644, 0.8356, 0.3869], ["O", "6i", 0.1682, 0.8318, 0.8088]], "relaxed_in": "HSE06+D3", "starting_structure": "a measured one from the Crystallography Open Database"}, "notes_on_the_results": {"notes": ["Our DFT code calculated the response to a field and the vibrations at Γ by perturbation theory in HSE06+D3, for the relaxed crystal. The force constants come from a coarser k-mesh than usual, and are corrected by the change that r²SCAN shows between the two. The field's k-mesh was a little too coarse. So the response is corrected by two thirds of the change that r²SCAN shows from that mesh to a converged one, since HSE06's electronic permittivity changed by about that share in our tests. Uncorrected, its mean is 4.19.", "Electronic permittivity ε∞, with the ions held: 4.36 in the plane of a and b and 3.95 along c, with a mean of 4.23. Well below the gap and above the vibrations, the mean gives a refractive index of 2.056, and the birefringence is 0.100, with the lower index for a field along c.", "Born charges in e, as means over directions, with their range over an element's sites: Ba +2.67 to +3.08, Ta +5.80 to +6.97, O −2.92 to −2.43.", "Static permittivity, with the ions free and the cell held: 39.9 in the plane of a and b and 17.2 along c, with a mean of 32.4. Of the 28.2 that the ions add to the mean, 10.0 comes from the vibration at 201 cm⁻¹ (kinetic energy 58% O and 40% Ta), 5.03 from that at 71 cm⁻¹ (75% Ba and 17% Ta) and 5.01 from that at 141 cm⁻¹ (63% Ba, 20% O and 17% Ta). The polar vibrations' mean frequency, weighted by what each adds and taken over inverse squares, is 126 cm⁻¹.", "Optical vibrations at Γ, without the longitudinal shift, run from 71 to 896 cm⁻¹, and number 69. The lowest one's kinetic energy is 75% Ba and 17% Ta, and the highest one's 98% O. With the field that a long polar wave brings, the highest frequency in any direction is 899 cm⁻¹."]}, "run_times": {"this_calculation": ["Our DFT code, HSE06+D3 DFPT Γ-point phonons with their ground state (24 atoms, 18 k-points): 5.4 min on 32 vCPUs (AMD EPYC).", "Our DFT code, r²SCAN DFPT Γ-point phonons with their ground state, 2 runs (24 atoms): 20 s (18 k-points) and 29 s (36 k-points) on 16 vCPUs (AMD EPYC).", "Our DFT code, HSE06 single point (24 atoms, 9 k-points): 8 s on 16 vCPUs (AMD EPYC).", "Our DFT code, HSE06 DFPT permittivity and Born charges with their ground state (24 atoms, 9 k-points): 2.0 min on 16 vCPUs (AMD EPYC).", "Our DFT code, r²SCAN DFPT permittivity and Born charges with their ground state (24 atoms, 9 k-points): 43 s on 4 vCPUs (AMD EPYC).", "Our DFT code, r²SCAN DFPT permittivity and Born charges with their ground state (24 atoms, 36 k-points, further k-points of its own for the field's response): 13 s on 16 vCPUs (AMD EPYC).", "Together these used 3.8 vCPU-hours."]}}